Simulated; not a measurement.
{"formula": "Co3CuGa4", "space_group": "P4/mmm", "property": "magnetocrystalline anisotropy and orbital moments", "method": {"name": "r²SCAN with spin–orbit coupling, in the projected form, by second variation, summed by tetrahedra", "program": "dft", "known_error": "On 20 ferromagnetic metals in our tests, given their measured structures and orders, it had the measured easy direction for 16 and the anisotropy constant within a factor of two for 10, but another order can reverse its sign. r²SCAN has no unique form for spins that can tilt. On 60 random magnets with small cells, in the DFT code but with smearing, older PAW data and coarser k-meshes, the spin–orbit part in its multicollinear form, which we trust less, differed from the projected form's by a median of 21%, and had the other sign for 6. In the projected form, second variation came within 10% of self-consistent runs for 56 of the 58 of those that had both."}, "notes": ["The anisotropy is for 0 K, and includes the dipolar energy. We haven't tested the orbital moments against measurements.", "The remaining notes are on the crystal's structure and ground state.", "r²SCAN puts the magnetic metals Cr, Fe and Co too low in energy beside many of their compounds, so one that has been made can seem unstable, most of all where that element is among its competing phases.", "r²SCAN can give a metal moments that are too large, or that the real one lacks, and can choose the wrong order."], "caution": "Some of these results are doubtful; see the notes after them.", "structure": {"cell": {"a": 2.874, "c": 11.645}, "sites": [["Co", "1a", 0, 0, 0], ["Co", "2g", 0, 0, 0.2437], ["Cu", "1b", 0, 0, 0.5], ["Ga", "2h", 0.5, 0.5, 0.1217], ["Ga", "2h", 0.5, 0.5, 0.3632]], "relaxed_in": "r²SCAN", "starting_structure": "a calculated one from the Alexandria database"}, "values": {"anisotropy_constant_MJ_per_m3": -0.047, "anisotropy_energy_meV_per_magnetic_atom": -0.0094, "easy_plane_at_right_angles_to": "c", "direction_is_clear_of_the_k_point_error": true, "orbital_moments_μB": {"spins along c": {"Co1": 0.026, "Co2": 0.028}, "spins along a": {"Co1": 0.028, "Co2": 0.032}}}, "ground_state": {"method": "r²SCAN", "program": "dft", "energy_above_hull_meV_per_atom": 43, "magnetic_order": "antiferromagnetic"}, "notes_on_the_results": {"notes": ["In the calculated order, spins are opposed in all of the Co1–Co2 pairs at 2.84 Å and in none of the Co1–Co1 pairs at 2.87 Å. An element's sites are numbered as they come in the structure. The real crystal's pattern can be another.", "Spin–orbit coupling is added to the collinear state by second variation. In r²SCAN the spin moments within atomic spheres are Co1 ±0.69, Co2 ±0.82 μB.", "The spins lie in the plane at right angles to c. Along c they cost 0.0094 meV per magnetic atom more, so K = −0.047 MJ/m³, to within about 0.015 from the k-points and how they are summed.", "In meV per magnetic atom, the energy along a less that along c is made of −0.0035 from spin–orbit coupling in second variation with smearing, +0.0011 from removing the smearing and −0.0070 from the dipolar fields between the atoms (without a sample's shape). Half the change in each element's spin–orbit energy is Co −0.0116, Cu +0.0024, Ga +0.0050. That splits what two elements cause together equally between them, and would add up to the first part if second order were exact.", "Orbital moments are means over a site's atoms, projected on orthogonalised (Löwdin) atomic orbitals, in second variation, and positive where parallel to the atom's spin.", "The elements' parts nearly cancel, so second variation may be far off a self-consistent result.", "The dipolar part is summed over the spin density of the run without spin–orbit coupling. It leaves out each atom's field on itself, taking an atom to be all the points that lie nearest to it. With touching spheres as the atoms, it would be −0.0066 meV per magnetic atom, in place of −0.0070.", "In its projected form, r²SCAN sees the spin density only along the direction that is being tested, so a tilt of the spins away from that direction has no exchange field.", "The finest k-mesh has 1,568 points. The directions' energies are summed on it by tetrahedra, which have no smearing but converge more slowly with the k-mesh. The density, the spin and orbital moments and the elements' shares have a Gaussian smearing of 0.1 eV. The PAW data and the cutoff, of 561 eV, are the defaults of the DFT code."]}, "run_times": {"this_property": ["r²SCAN single point (16 atoms, 196 k-points, spin-polarised): 27 s on 8 vCPUs (Intel Xeon).", "NumPy and SciPy, dipolar sum over the spin density: 8 s on 8 vCPUs (Intel Xeon).", "r²SCAN single point with force-theorem magnetic anisotropy, continued from the converged state, 2 runs (16 atoms, 196 k-points, spin-polarised): 3.3 min and 4.8 min (1,568-point k-mesh for the non-self-consistent bands) on 8 vCPUs (Intel Xeon).", "Together these used 69 vCPU-minutes."]}}